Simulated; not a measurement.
{"formula": "TlMn2In2Cl7", "space_group": "C2/m", "property": "magnetic ground state among collinear orders", "method": {"name": "r²SCAN+U+rVV10 (U = 1.7 eV on Mn)", "program": "dft", "known_error": "On oxides and halides with a U in our tests, it told rightly whether a magnet has a net moment or is an antiferromagnet in 158 of 184, missed measured ordered moments by 0.3 μB on average, and gave an order to 10 of 11 that really have none. Its competing phases and elements may have used any of our builds. Put on one zero, their energies agreed within 0.13 meV per atom in nine of ten, but about one magnetic run in fifty ended in another state."}, "notes": ["The moments are spins alone, and a site's is that within a sphere whose radius is about 0.4 of its atom's shortest bond.", "The values with spin–orbit coupling rest on a further run, with no atom moved and the spins started along c. All the others leave it out.", "In our tests on five chlorides and bromides, the gap in r²SCAN with a U was up to 1.5 eV too narrow.", "With spin–orbit coupling a gap in r²SCAN+U+rVV10 is usually too narrow, so it needn't be nearer the real one than the gap without."], "caution": "Some of these results are doubtful; see the notes after them.", "values": {"magnetic_order": "antiferromagnetic", "kind_of_order_is_decided_in_this_method": true, "net_moment_μB_per_formula_unit": 0.0, "site_moments_μB": {"Mn": [4.42, -4.42]}, "with_spin_orbit": {"sizes_of_spin_moments_μB": {"Mn": 4.42}}, "without_it_on_the_same_k_points": {"sizes_of_spin_moments_μB": {"Mn": 4.42}}, "list_of_orders": [{"order": "the ground state's order (spins opposed in all of the Mn–Mn pairs at 5.01 Å, all at 5.08 Å and none at 8.18 Å)", "energy_meV_per_magnetic_atom": -39}, {"order": "spins opposed in all of the Mn–Mn pairs at 5.01 Å, all at 5.08 Å and all at 8.18 Å", "energy_meV_per_magnetic_atom": -39}, {"order": "spins opposed in all of the Mn–Mn pairs at 5.01 Å, none at 5.08 Å and all at 8.18 Å", "energy_meV_per_magnetic_atom": -34}, {"order": "spins opposed in all of the Mn–Mn pairs at 5.01 Å, none at 5.08 Å and none at 8.18 Å", "energy_meV_per_magnetic_atom": -34}, {"order": "parallel spins", "energy_meV_per_magnetic_atom": 0}]}, "structure": {"cell": {"a": 7.075, "b": 7.049, "c": 13.051, "beta": 101.67}, "sites": [["Tl", "2a", 0, 0, 0], ["Mn", "4i", 0.4229, 0, 0.8021], ["In", "4i", 0.1902, 0, 0.3687], ["Cl", "2b", 0, 0.5, 0], ["Cl", "4i", 0.3711, 0, 0.6086], ["Cl", "8j", 0.181, 0.2521, 0.8091]], "relaxed_in": "r²SCAN+U+rVV10 (U = 1.7 eV on Mn)", "starting_structure": "a calculated one from the Alexandria database"}, "ground_state": {"method": "r²SCAN+U+rVV10", "program": "dft", "energy_above_hull_meV_per_atom": 30}, "notes_on_the_results": {"notes": ["By their coarse meshes of k-points, the list's energies can be several meV off.", "Spins are opposed in all of the Mn–Mn pairs at 4.99 Å and in all at 5.06 Å. The pairs that Cl bridges at over 140° are Mn–Cl–Mn at 4.99 Å (176°) and 5.06 Å (180°), all opposed.", "This is the lowest state found from 12 collinear starts. The list's distances and energies, per Mn, are from rougher runs with fewer k-points, on the structure relaxed from parallel spins. With the two compared states relaxed and with the full k-points, this state lies 40 meV per Mn below parallel spins. The list leaves out further states, from −25 up."]}}